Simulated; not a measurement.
{"formula": "Li9NS3", "space_group": "Pm-3m", "property": "elastic stiffness", "method": {"name": "r²SCAN, from the stresses under strains of about 1% with the atoms relaxed, at 0 K", "program": "dft", "known_error": "In our tests of r²SCAN on semiconductors and insulators without moments, the bulk modulus was typically 6% from the measured one (167 crystals), and the shear modulus 4%, mostly too high (57)."}, "notes": ["The constants are the independent ones, in Voigt's notation.", "The first three moduli are a polycrystal's, as Hill's means of Reuss's and Voigt's bounds, and they give the sound speeds and the Debye temperature. The hydrostatic bulk modulus is a single crystal's, in the limit of zero pressure. The minimum conductivity is Cahill's estimate of what vibrations alone would carry in the same solid fully disordered, at high temperature, and isn't the crystal's.", "An elastically stable crystal can still have unstable vibrations.", "The remaining notes are on the crystal's structure and ground state.", "The gap in r²SCAN is typically 20 to 30% too narrow, by our tests."], "structure": {"cell": {"a": 5.484}, "sites": [["Li", "1a", 0, 0, 0], ["Li", "8g", 0.2835, 0.2835, 0.2835], ["N", "1b", 0.5, 0.5, 0.5], ["S", "3d", 0.5, 0, 0]], "relaxed_in": "r²SCAN", "starting_structure": "a calculated one from the Materials Project"}, "values": {"bulk_modulus_GPa": 50.0, "shear_modulus_GPa": 42.9, "young_modulus_GPa": 100, "poisson_ratio": 0.17, "elastically_stable": true, "elastic_constants_GPa": {"C11": 98.0, "C12": 26.1, "C44": 48.3}, "density_g_per_cm3": 1.74, "hydrostatic_bulk_modulus_GPa": 50.0, "bulk_modulus_bounds_GPa": [50.0, 50.0], "shear_modulus_bounds_GPa": [42.5, 43.4], "universal_anisotropy_index": 0.1, "bulk_over_shear_modulus": 1.17, "young_moduli_along_x_y_z_GPa": [87.0, 87.0, 87.0], "linear_compressibilities_along_x_y_z_per_TPa": [6.66, 6.66, 6.66], "longitudinal_sound_speed_km_per_s": 7.86, "transverse_sound_speed_km_per_s": 4.97, "mean_sound_speed_km_per_s": 5.47, "debye_temperature_K": 698, "minimum_lattice_thermal_conductivity_W_per_m_K": 1.8}, "ground_state": {"method": "r²SCAN", "program": "dft", "energy_above_hull_meV_per_atom": 6, "magnetic_order": "none"}, "run_times": {"this_property": ["r²SCAN relaxation in a fixed cell for the elastic constants, 2 runs (13 atoms, 108 k-points, 3 steps): 10 to 15 s each on 4 vCPUs (AMD EPYC)."]}}